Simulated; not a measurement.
{"formula": "BiInS3", "space_group": "Pnma", "property": "point defect", "of": {"defect": "Sn on In's site"}, "method": {"name": "HSE06 supercell at one k-point, with the atoms held where r²SCAN+rVV10 left them after a search in PBEsol, and corrected for its size", "program": "VASP 6.6.1, with our DFT code for the band gap and the permittivities, and pydefect 0.10.1 for the correction", "known_error": "Twenty donors' levels were 0.13 eV from measured ones on average, but the eight deeper than 0.1 eV were 0.3 off and the worst 1.2."}, "notes": ["Charges from +1 to −1 were calculated, in a supercell of 60 atoms whose images lie 10.1 Å apart. There, at one mean-value k-point, away from Γ, VASP relaxed nine defect structures with PBEsol, and then, with r²SCAN+rVV10, the best at each charge that the defect held. A relaxation stops, often at its first step in the second functional, once it is predicted to gain under 4 meV more in the first or 8 meV in the second, and that gain is counted. One that runs out of steps may have up to 50 meV left. The size correction (after Kumagai and Oba) uses a static permittivity of 18 to 35 by axis.", "Only the nearest neighbours are listed, so longer bonds may be left out.", "The remaining notes are on the crystal's structure and ground state.", "Without spin–orbit coupling, the gap in r²SCAN+rVV10 of a compound of Pb, Bi or Po can be far wider than the real one, as it is in PbTe and Bi₂Te₃.", "With spin–orbit coupling a gap in r²SCAN+rVV10 is usually too narrow, so it needn't be nearer the real one than the gap without."], "caution": "Some of these results are doubtful; see the notes after them.", "structure": {"cell": {"a": 9.333, "b": 3.903, "c": 13.11}, "sites": [["Bi", "4c", 0.0166, 0.25, 0.155], ["In", "4c", 0.1571, 0.25, 0.5428], ["S", "4c", 0.1605, 0.25, 0.9776], ["S", "4c", 0.3053, 0.25, 0.7095], ["S", "4c", 0.4965, 0.25, 0.1153]], "relaxed_in": "r²SCAN+rVV10", "starting_structure": "a calculated one from the Alexandria database"}, "values": {"host_band_gap_eV": 2.17, "stable_charges": [1, -1], "further_charges_may_be_stable": true, "transition_levels": [{"charges": "+1/-1", "above_valence_band_eV": 2.04, "below_conduction_band_eV": 0.14}]}, "ground_state": {"method": "r²SCAN+rVV10", "program": "our DFT code", "energy_above_hull_meV_per_atom": 0, "magnetic_order": "none"}, "notes_on_the_results": {"notes": ["VASP then ran HSE06 on four of the defect's structures and on the perfect cell, with the atoms held. Those are the states that were stable in r²SCAN or might become so, and the hybrid hasn't tested any other charge. The valence-band top is the perfect cell's highest level, moved by r²SCAN's step from its k-point to the true top, and the gap of 2.2 eV is HSE06's by our DFT code. These values leave out spin–orbit coupling, which narrows the ground state's gap by 0.32 eV.", "As the Fermi level rises through the gap, the defect's charge goes from +1 to −1. (+1/−1) lies 2.04 eV above the valence-band top and 0.14 eV below the conduction-band bottom. It takes more than one electron at once, but there the charge 0 lies 0.03 eV higher, so near that a negative U isn't shown.", "Counting from the valence-band top, the study from r²SCAN+rVV10's energies, in the same gap, has (+1/0) at 1.91 eV; (0/−1) unsettled at 2.03 eV. That study's energy at a charge of 0 isn't plain r²SCAN's, whose self-interaction tends to spread a carrier. The trapped electron's energy is taken from its orbital, as calculated in the same structure without that carrier. Not all of that study's levels are settled.", "At a charge of +1, it has 6 S at 2.50 to 2.67 Å, where In had 6 S at 2.56 to 2.73 Å. At a charge of −1, it has 6 S at 2.70 to 2.90 Å, where In had 6 S at 2.56 to 2.73 Å.", "The remaining notes are on the crystal's structure and ground state.", "Learned potentials relaxed some other structures of this formula and put them higher, and DFT didn't calculate them, so one may still be lower."]}, "run_times": {"this_property": ["Our DFT code, r²SCAN single point, 2 runs (20 atoms): 10 s (20 k-points) and 20 s (84 k-points) on 4 vCPUs (AMD EPYC).", "Our DFT code, r²SCAN single point with band energies, 2 runs (20 atoms, 20 k-points): 10 s (bands at 32 k-points) and 13 s (bands at 67 k-points) on 16 vCPUs (AMD EPYC).", "Our DFT code, r²SCAN single point with band energies, 3 runs (20 atoms): from 15 s (20 k-points, bands at 10 k-points) to 16 s (20 k-points, bands at 17 k-points) on 4 vCPUs (AMD EPYC), summing to 46 s.", "Our DFT code, HSE06 single point with band energies (20 atoms, 24 k-points, bands at 3 k-points): 90 s on 32 vCPUs (AMD EPYC).", "Our DFT code, r²SCAN DFPT Γ-point phonons, permittivity and Born charges with their ground state (20 atoms, 36 k-points, further k-points of its own for the field's response): 70 s on 16 vCPUs (AMD EPYC).", "pydefect, finite-size charge corrections, 17 runs: 2 to 4 s each on 4 vCPUs (AMD EPYC), summing to 44 s.", "Its runs, timed or not, include those on the perfect crystal, and the semilocal search for the defect's structures."]}}